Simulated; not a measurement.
{"formula": "Rb2WO4", "space_group": "C2/m", "property": "point defect", "of": {"defect": "N on O's site", "site": ["O", "4i", 0.1746, 0, 0.6258]}, "method": {"name": "r²SCAN supercell at one k-point, searched from several starting structures in PBEsol, corrected for its size, and set against HSE06's band edges", "program": "VASP 6.6.1, with our DFT code for the band edges and the permittivity, and pydefect 0.10.1 for the correction", "known_error": "Twenty-four acceptors' levels were 0.26 eV from measured ones on average, and mostly too deep; formation energies were 0.5 eV off for Schottky and Frenkel pairs, nearly all in halides, and a like calculation of neutral oxygen vacancies was 0.8 eV off."}, "notes": ["Only the nearest neighbours are listed, so longer bonds may be left out.", "The remaining notes are on the crystal's structure and ground state.", "In a wide-gap oxide of Ti, V, Nb, Ta, Mo or W, the gap in r²SCAN is typically 0 to 15% below the measured edge of absorption, by our tests."], "caution": "Some of these results are doubtful; see the notes after them.", "structure": {"cell": {"a": 12.874, "b": 6.27, "c": 7.874, "beta": 115.82}, "sites": [["Rb", "4i", 0.0104, 0, 0.2368], ["Rb", "4i", 0.3444, 0, 0.2553], ["W", "4i", 0.3257, 0, 0.7774], ["O", "4i", 0.1746, 0, 0.6258], ["O", "4i", 0.4097, 0, 0.6472], ["O", "8j", 0.1421, 0.2681, 0.0782]], "relaxed_in": "r²SCAN", "starting_structure": "a measured one from the Crystallography Open Database"}, "values": {"stable_charges": null, "transition_levels": null, "formation_energy_with_fermi_level_at_valence_band_top_eV": null, "formation_energy_with_fermi_level_in_mid_gap_eV": null}, "ground_state": {"method": "r²SCAN", "program": "our DFT code", "energy_above_hull_meV_per_atom": 0, "magnetic_order": "none"}, "notes_on_the_results": {"notes": ["Charges from +3 to −1 were calculated, in a supercell of 56 atoms whose images lie 10.1 Å apart. There, at one mean-value k-point, away from Γ, VASP relaxed 23 defect structures with PBEsol, and then, with r²SCAN, the best at each charge that the defect held. A relaxation stops, often at its first step in the second functional, once it is predicted to gain under 4 meV more in the first or 8 meV in the second, and that gain is counted. One that runs out of steps may have up to 50 meV left. The size correction (after Kumagai and Oba) uses a static permittivity of 5.0 to 8.0 by axis. Of three sites it is on the one that is lowest at a charge of −1, by 0.04 and 0.04 eV in PBEsol. Its other charges were started only there, and on another site its levels may differ.", "The band edges are HSE06's, by our DFT code, 6.2 eV apart. Aligned by the mean electrostatic potential, HSE06's valence-band top lies 0.71 eV below r²SCAN's, and its conduction-band bottom 0.23 eV above r²SCAN's, whose gap is 5.24 eV with the supercell's settings. These values leave out spin–orbit coupling, which hardly changes the ground state's gap. Unless it is said below, a deep level stays put while those edges move, so its depth changes by that edge's shift.", "The defect's levels aren't settled, since the perfect crystal itself may gain by the distortion that the defect sets off.", "What follows is what came out all the same, and none of it is settled. As the Fermi level rises through the gap, the defect's charge goes from +3 to +2, then 0, then −1. (+3/+2) lies 0.28 eV above the valence-band top and 5.89 eV below the conduction-band bottom. (+2/0) lies 1.85 eV above the valence-band top and 4.33 eV below the conduction-band bottom. It takes more than one electron at once (negative U), and there the charge +1 lies 0.13 eV higher. (0/−1) lies 2.97 eV above the valence-band top and 3.21 eV below the conduction-band bottom.", "At a charge of −1, it has 1 W at 1.78 Å, where O had 1 W at 1.79 Å. At a charge of 0, with one unpaired electron and 66% of the atoms' spin on one N, it has 1 W at 1.85 Å, where O had 1 W at 1.79 Å. At a charge of +2, with one unpaired electron and 86% of the atoms' spin on one N and one O, it has 1 O at 1.36 Å and 1 W at 1.98 Å, where O had 1 W at 1.79 Å, and lies 1.3 Å off the site, and 3 O atoms have moved 2.9 Å off their sites. At a charge of +3, it has 2 O at 1.42 to 1.45 Å, where O had 1 W at 1.79 Å (of which 1 W is now 2.05 Å away), and lies 1.1 Å off the site, and 2 O atoms have moved 2.5 to 2.6 Å towards the defect's site.", "Formation energy, not settled: 2.19 eV with the Fermi level in mid-gap (−1.67 eV at the valence-band top and −0.90 eV at the conduction-band bottom), under the conditions of growth that favour the defect most, with chemical potentials, counted from the elements at 0 K, of −1.03 eV for N and −3.95 eV for O, in equilibrium with N₂ gas at 1000 K and 1 bar, solid Rb₄WO₅ from the Materials Project and solid Rb₁₉W₁₂N₃₀ (structure by analogy). Where the energy is below zero, the defect would form until it had moved the Fermi level.", "At a charge of 0 the defect can capture an electron from the conduction-band bottom, which frees 3.21 eV. Its luminescence isn't settled, since its levels aren't, so these numbers are only for information. The atoms then move, by 3.7 amu^½ Å in mass-weighted distance, and give 0.89 eV to phonons, so the emission peaks at 2.32 eV. Of that relaxation, 0.42 eV is the correction for the cell's size, mostly for the ions' polarisation beyond it. The motion and its forces are only those within the cell. By the forces that set off that motion, the phonons' mean energy is 68 meV, and so the Huang–Rhys factor is 13. That makes the band 0.58 eV wide at half its height in the cold, and 0.62 eV at 300 K. The two states' parabolas cross 1.5 eV up, which is the classical barrier to capture without light. Any error in HSE06's gap passes into these energies.", "That near the valence-band top, and at so high a charge, (+3/+2) may not lie in the gap at all, given the error of the correction for the cell's size."]}, "run_times": {"this_property": ["Our DFT code, r²SCAN single point (14 atoms, 36 k-points): 11 s on 4 vCPUs (Intel Xeon Platinum 8259CL).", "Our DFT code, HSE06 single point with band energies (14 atoms, 3×3×3 k-mesh, bands at 3 k-points): 88 s on 16 vCPUs (Intel Xeon).", "Our DFT code, r²SCAN single point with band energies (14 atoms, 75 k-points, bands at 4 k-points): 16 s on 4 vCPUs (Intel Xeon 6975P-C).", "Our DFT code, r²SCAN DFPT Γ-point phonons, permittivity and Born charges with their ground state (14 atoms, 36 k-points, further k-points of its own for the field's response): 51 s on 4 vCPUs (Intel Xeon 6975P-C).", "pydefect, finite-size charge corrections, 28 runs: 2 to 3 s each on 4 vCPUs, summing to 60 s.", "Its runs, timed or not, include those on the perfect crystal, and any on an element, but not those behind its hull of competing phases."]}}